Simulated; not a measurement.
{"formula": "CuFeO2", "space_group": "R-3m", "property": "relaxed structure and ground state", "method": {"name": "r²SCAN", "program": "dft", "in_general": "The crystal is relaxed with density functional theory in a plane-wave PAW code, using r²SCAN, a meta-GGA functional, with spin. DFT starts from a learned potential's guess (PET-MAD or PET-OMat) where that lies near the starting structure, and from the starting structure too where the guess goes far. A few collinear magnetic orders are tried wherever a moment survives, and the relaxation keeps the starting symmetry unless such an order lowers it. All this is at 0 K, for perfectly ordered crystals, without zero-point energy, spin–orbit coupling, a Hubbard U or long-range dispersion forces.", "caveats": ["r²SCAN binds monovalent Cu in oxides too weakly against divalent Cu and the metal, by about 0.1 eV for each Cu atom in our test against measurement. So it makes Cu₂O unstable against CuO and Cu, though the real one is stable."]}, "notes": ["r²SCAN binds monovalent Cu in oxides too weakly against divalent Cu and the metal, by about 0.1 eV for each Cu atom in our test against measurement. So it makes Cu₂O unstable against CuO and Cu, though the real one is stable."], "structure": {"cell": {"a": 3.03, "c": 17.083}, "sites": [["Cu", "3a", 0, 0, 0], ["Fe", "3b", 0, 0, 0.5], ["O", "6c", 0, 0, 0.1067]], "relaxed_in": "r²SCAN", "starting_structure": "a measured one from the Crystallography Open Database", "before_relaxation": {"space_group": "R-3m", "cell": {"a": 3.035, "c": 17.166}, "sites": [["Cu", "3a", 0, 0, 0], ["Fe", "3b", 0, 0, 0.5], ["O", "6c", 0, 0, 0.104]]}}, "values": {"volume_Å3_per_atom": 11.32, "density_g_per_cm3": 5.55, "formation_energy_eV_per_atom": -1.216, "cohesive_energy_eV_per_atom": 4.78, "band_gap_eV": 0.64, "least_direct_gap_eV": 0.77, "magnetic_order": "antiferromagnetic", "net_spin_moment_μB_per_formula_unit": 0.0, "largest_atomic_spin_moment_μB": 3.86}, "measured": ["Measured at an unlisted temperature: a = 3.035 Å and c = 17.166 Å (Solid State Sciences 5, 1239, 2003; COD 1533117). The relaxed volume is 0.8% smaller. In the measured cell, the relaxed fractional coordinates put every atom within 0.05 Å of its measured place."], "notes_on_the_results": {"notes": ["Relaxed CuFeO₂: space group R-3m, 4 atoms in the primitive cell, 11.32 Å³ per atom, 5.55 g/cm³", "Neighbours: Cu has 2 O at 1.82 Å (180° apart). Fe has 6 O at 2.03 Å [FeO₆ octahedron, angles 83 to 97°]. O has 1 Cu at 1.82 Å and 3 Fe at 2.03 Å. The shortest Cu–Cu distance is 3.03 Å, Fe–Fe 3.03 Å and Cu–Fe 3.34 Å.", "Formation energy: −1.216 eV per atom, from fcc Cu (space group Fm-3m), ferromagnetic bcc Fe (space group Im-3m) and O₂ molecules.", "Magnetism: antiferromagnetic, with no net moment. Spins are opposed in 2/3 of the Fe–Fe pairs at 3.03 Å. The moments within atomic spheres, whose radii are about 0.4 of each atom's shortest bond and so grow with it, are Fe ±3.86, O ±0.09 μB.", "This is the lowest state found from 11 collinear starts. On the structure relaxed from parallel spins, rougher runs with fewer k-points give the states these energies in meV per Fe, by the share of Fe–Fe pairs that are opposed: this order (2/3 at 3.02 Å and 2/3 at 5.99 Å), −28; 2/3 at 3.02 Å and half at 5.99 Å, −27; 2/3 at 3.02 Å and 1/3 at 5.99 Å, −26; 1/3 at 3.02 Å and 5/6 at 5.99 Å, −25; parallel, 0. With each relaxed and with the full k-points, this state lies 34 meV per Fe below parallel spins. The list leaves out further states, from −24 up.", "This order strains the crystal by up to 0.5% and shifts atoms by up to 0.01 Å, which is averaged out in the structure above.", "Band gap (r²SCAN): 0.64 eV, indirect. The least direct gap is 0.77 eV. That is in the zone of the magnetic cell, which is 4 times as large as the crystal's primitive cell and folds its bands."]}, "run_times": {"this_calculation": ["r²SCAN single point, 13 runs: from 5 s (4 atoms, 256 k-points, spin-polarised, light settings) to 26 s (16 atoms, 64 k-points, spin-polarised, light settings) on 4 vCPUs, summing to 3.4 min.", "r²SCAN single point, 3 runs (spin-polarised): from 6 s (16 atoms, 64 k-points, light settings) to 14 s (16 atoms, 216 k-points) on 16 vCPUs, summing to 27 s.", "r²SCAN relaxation (4 atoms, 400 k-points, spin-polarised, 6 steps): 17 s on 4 vCPUs (Intel Xeon).", "r²SCAN relaxation, 2 runs (spin-polarised): 6 s (8 atoms, 200 k-points, 5 steps) and 18 s (16 atoms, 120 k-points, 6 steps) on 16 vCPUs.", "r²SCAN single point with band energies, 2 runs (16 atoms, 216 k-points, spin-polarised): 12 s (bands at 47 k-points) and 42 s (bands at 191 k-points) on 16 vCPUs (AMD EPYC).", "Together these used 43 vCPU-minutes."]}}